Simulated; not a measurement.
{"material": "amorphous ZrO₂", "defect": "Zn in place of Zr", "method": "These results are calculated by density functional theory, in the hybrid HSE06 unless a key names another functional. The film is modelled by 6 periodic cells, with no surface, which were chosen from 12 for a low energy and a wide gap. First the learned potential PET-MAD-S 1.6 quenched them from the melt at about 70 K/ps, with springs to keep hot anions from pairing. r²SCAN then aged each by keeping whichever of over 100 local disturbances lowered it, and r²SCAN+rVV10 relaxed it to zero stress. Plain r²SCAN then relaxed its atoms once more. Each site is a random Zr atom of a cell. The film only relaxes about the defect, and isn't melted or annealed with it, so an impurity that was there during growth may be bonded otherwise. Our plane-wave PAW DFT code relaxed each charge at fixed volume and spin, first in r²SCAN (500 eV) from distorted starts and from the neighbouring charges' structures, and then in HSE06 (450 eV) from the best of those, at Γ. Spin–orbit coupling and zero-point motion are left out. Charged cells have Kumagai and Oba's correction, and vertical levels that of Gake et al., both in our own code, with the film's dielectric constants from perturbation theory in r²SCAN, at Γ in one to three of its cells.", "known_error": "In our tests, mostly on vacancies, H and main-group guests in oxides and nitrides, a site's thermodynamic level in HSE06 moved by 0.05 eV in VASP at the same structures (root mean square), by 0.2 in a cell four times as large, and by 0.2 with 60% more starts, which moved a mean of six sites by 0.1. Most hardly moved, and a few by 1 eV or more. Those starts moved HSE06's vertical levels by 0.4 eV, and formation energies in both HSE06 and r²SCAN by 0.2, apart from two sites in Si₃N₄. Where we compared them, HSE06's gaps of such cells lay from about 1.5 eV under measured ones (SiO₂ and AlN) to about 1 over (Nb₂O₅), so whether a level near an edge is in a real film's gap isn't settled.", "check_against_measurements": "In HSE06, eleven vertical levels in amorphous oxides were 0.9 eV from measured absorption, photoemission and detrapping energies (root mean square), which misses our bar of 0.6, though an absorption also has the attraction that these leave out. The error in a change was 1.2 eV, against 2.1 for predicting none. HSE06's thermodynamic levels in two silicate glasses failed against redox potentials in melts: under 80% of pairs were in order, and changes were worse than predicting none. A melt compensates each charge and these cells don't, and the errors follow the defect's charge, by about 1 eV for each unit.", "definitions": "A level is the Fermi level at which two relaxed charges are equal in energy, whatever barrier lies between them. A vertical level keeps the atoms of its first charge, and has no attraction between electron and hole. Each method's edges are its own highest filled and lowest empty levels of the same cell with nothing added. They can be tail states, and they and the film's own traps can lie on the miscoordinated atoms that a fast quench leaves. U is the level at which a charge gains an electron less that at which it loses one. It is given only at sites where every carrier is on or beside the defect, and the spin on the Zn changes in both steps with no bond between anions made or broken, so its mean needn't be the difference of the mean levels. A carrier counts as spread if under about half of it lies in a sphere of 15 atoms' volume. So small a cell can't hold a shallow, hydrogen-like state. A state with no unpaired electron is spin-restricted. Each method has its own state of each charge, which is the lowest that it found, except that one with a spread carrier has to be 0.7 eV lower to count, and one with a carrier trapped elsewhere 0.5 eV. Charges that weren't tried can be lower, as the film itself can trap further carriers. A bond is any contact within 0.45 Å of the covalent radii's sum that no third atom bridges at over 80°. Formation energies have the Fermi level at the method's own valence edge, and exchange atoms with hcp Zn and ω-Zr. They leave out what the glass itself gained, where undoing the defect shows a gain. If the Zn held all the change, its formal valence would be the charge plus 4. An atom's spin or share is that in its Voronoi cell.", "charges_tried": ["0", "−1", "−2"], "site": "4 of 6", "place_angstrom": [7.3, 9.25, 1.59], "bonds_of_the_Zr_that_was_there_in_r2scan": "O at 1.99, O at 2.03, O at 2.10, O at 2.11, O at 2.15, O at 2.15, O at 2.85 Å", "the_host_cells_atoms_by_number_of_bonds_in_r2scan": {"O": {"2": 1, "3": 39, "4": 31, "5": 1}, "Zr": {"5": 1, "6": 10, "7": 18, "8": 6, "9": 1}}, "structure_before_relaxing_made_from_the_r2scan_host": {"lattice_angstrom": [[11.041, -0.107, 0.122], [-0.105, 10.782, 0.028], [0.122, 0.026, 10.953]], "positions_angstrom": {"O1": [5.51, 8.08, 8.32], "O2": [8.86, 9.59, 6.84], "O3": [7.61, 2.28, 3.08], "O4": [1.16, 2.98, 8.62], "O5": [11.15, 0.5, 3.02], "O6": [10.38, 8.75, 3.16], "O7": [1.52, 3.02, 2.98], "O8": [6.47, 6.99, 5.69], "O9": [3.62, 4.67, 4.07], "O10": [1.68, 5.75, 6.64], "O11": [10.13, 2.62, 3.97], "O12": [0.01, 10.02, 5.31], "O13": [8.97, 2.96, 6.81], "O14": [3.44, 6.19, 1.74], "O15": [5.95, 10.81, 1.0], "O16": [10.96, 1.45, 0.61], "O17": [1.36, 7.7, 2.43], "O18": [6.65, 10.37, 7.87], "O19": [3.98, 9.47, 10.57], "O20": [6.3, 4.5, 7.44], "O21": [0.98, 7.93, 10.6], "O22": [0.72, 5.46, 1.34], "O23": [4.55, 5.43, 10.55], "O24": [4.47, 9.23, 6.11], "O25": [5.47, 8.26, 1.84], "O26": [9.02, 11.32, 9.09], "O27": [6.74, 1.75, 6.03], "O28": [7.2, 5.17, 1.77], "O29": [3.93, 6.95, 5.13], "O30": [5.68, 6.32, 3.46], "O31": [2.52, 0.99, 10.52], "O32": [7.64, -1.32, 10.39], "O33": [5.76, 2.84, 0.75], "O34": [9.82, 8.29, 8.94], "O35": [1.56, 7.88, 5.03], "O36": [2.75, 9.08, 8.3], "O37": [1.91, 10.08, 1.52], "O38": [4.08, 3.5, 6.29], "O39": [7.22, 4.72, 9.86], "O40": [0.88, 5.55, 4.19], "O41": [8.94, 8.22, 0.98], "O42": [7.56, 8.13, 3.37], "O43": [6.88, 9.59, 5.28], "O44": [6.84, 4.45, 4.73], "O45": [9.06, 0.79, 5.12], "O46": [0.67, 7.89, 7.31], "O47": [8.34, 10.53, 2.71], "O48": [5.5, -0.41, 3.36], "O49": [9.83, 6.15, 10.54], "O50": [5.21, 0.97, 9.47], "O51": [3.99, 3.34, 8.91], "O52": [4.86, 1.91, 4.15], "O53": [9.47, 3.35, 9.7], "O54": [9.57, 6.08, 2.7], "O55": [1.84, 5.56, 9.3], "O56": [7.26, 2.23, 8.6], "O57": [9.19, 7.46, 5.36], "O58": [6.47, 7.07, 10.67], "O59": [8.13, 1.59, 0.54], "O60": [2.18, 0.72, 4.27], "O61": [10.13, 5.5, 7.65], "O62": [3.83, 1.21, 1.72], "O63": [4.37, 0.84, 7.04], "O64": [9.39, 4.86, 4.84], "O65": [3.43, 8.74, 3.34], "O66": [2.5, 3.34, 0.59], "O67": [1.54, 2.87, 5.88], "O68": [10.7, 0.94, 7.19], "O69": [9.55, 3.51, 1.63], "O70": [7.68, 6.7, 8.24], "O71": [0.52, 10.59, 9.18], "O72": [4.08, 5.98, 7.49], "Zr73": [10.72, 9.62, 7.65], "Zr74": [2.8, 7.58, 6.77], "Zr75": [3.0, 2.78, 4.47], "Zr76": [8.45, 4.33, 8.25], "Zr77": [0.15, 6.69, 9.0], "Zr78": [5.44, 2.51, 7.7], "Zr79": [7.26, 0.61, 10.04], "Zr80": [8.38, 7.53, 10.12], "Zr81": [1.66, 1.44, 1.62], "Zr82": [7.89, 3.7, 0.48], "Zr83": [10.78, 4.38, 3.03], "Zr84": [10.85, 1.71, 9.5], "Zr85": [5.32, 11.05, 5.41], "Zr86": [4.04, 9.83, 1.67], "Zr87": [5.87, 1.57, 2.38], "Zr88": [5.1, 5.24, 5.52], "Zr89": [5.41, 8.26, 4.19], "Zr90": [10.85, 6.29, 5.84], "Zr91": [1.23, 9.45, 3.61], "Zr92": [1.96, 9.71, 10.28], "Zr93": [7.88, 6.15, 3.91], "Zr94": [2.4, 4.1, 7.58], "Zr95": [9.0, 9.47, 4.52], "Zr96": [2.4, 5.25, 0.23], "Zr97": [5.48, 6.19, 1.32], "Zr98": [2.59, 6.54, 3.58], "Zr99": [8.26, 3.01, 4.91], "Zr100": [0.26, 1.38, 5.06], "Zr101": [9.49, 1.45, 2.2], "Zr102": [7.15, 8.35, 7.05], "Zr103": [4.1, 2.28, 10.67], "Zr104": [10.69, 7.28, 1.55], "Zr105": [8.44, 0.9, 7.16], "Zr106": [4.62, 9.93, 8.41], "Zr107": [5.67, 6.0, 8.92], "Zn108": [7.3, 9.25, 1.59]}}, "gap_in_hse06_ev": 4.98, "gap_in_r2scan_ev": 3.82, "levels": [{"charges": "0/−1", "above_valence_edge_in_hse06_ev": 1.8, "below_conduction_edge_in_hse06_ev": 3.18, "above_valence_edge_in_r2scan_ev": 0.71, "notes_on_hse06": ["Here a carrier lies mainly on the film's atoms beyond the defect's first neighbours at charge 0 and −1, in a trap that the film has anyway or that the defect made."]}, {"charges": "−1/−2", "above_valence_edge_in_hse06_ev": 1.21, "below_conduction_edge_in_hse06_ev": 3.77, "above_valence_edge_in_r2scan_ev": 0.52, "notes_on_hse06": ["Here a carrier lies mainly on the film's atoms beyond the defect's first neighbours at charge −1, in a trap that the film has anyway or that the defect made."]}, {"charges": "0/−2", "above_valence_edge_in_hse06_ev": 1.5, "below_conduction_edge_in_hse06_ev": 3.48, "above_valence_edge_in_r2scan_ev": 0.61, "notes_on_hse06": ["Here a carrier lies mainly on the film's atoms beyond the defect's first neighbours at charge 0, in a trap that the film has anyway or that the defect made."]}], "states_in_hse06": [{"charge": "0", "unpaired_electrons": 0, "carriers": "some trapped elsewhere in the film", "lowest_of_the_charges_tried_at_fermi_levels": "below 1.50 eV", "formation_energy_in_r2scan_ev": 8.66, "bonds_of_the_added_Zn": "O at 1.97, O at 1.98, O at 2.06, O at 2.08, O at 2.12 Å", "new_bonds_between_anions": ["O6–O17 at 1.46 Å"], "trapped_pairs": [{"what": "two holes, in a new bond", "mainly_on": [{"atom": "O6", "from_the_added_atom_angstrom": 3.7, "bonds": "O at 1.46, Zr at 2.12, Zr at 2.19, Zr at 2.79 Å"}, {"atom": "O17", "from_the_added_atom_angstrom": 5.0, "bonds": "O at 1.46, Zr at 2.11, Zr at 2.28, Zr at 2.36 Å"}]}], "other_minima": [{"uncorrected_energy_over_this_in_hse06_ev": 1.1, "unpaired_electrons": 2}, {"uncorrected_energy_over_this_in_hse06_ev": 1.33, "unpaired_electrons": 2}], "unpaired_electrons_tried_in_either_method": [0, 2], "starts": {"HSE06": 5, "r²SCAN": 17}, "largest_force_ev_per_angstrom": 0.025, "relaxed_positions_of_atoms_that_moved_over_0.15_angstrom": {"O3": [7.64, 2.14, 3.1], "O5": [11.3, 0.5, 3.04], "O6": [10.9, 8.55, 2.89], "O14": [3.32, 6.32, 1.73], "O15": [6.1, 10.71, 1.07], "O17": [1.0, 7.8, 2.47], "O18": [6.44, 10.43, 7.48], "O32": [7.34, -1.32, 9.72], "O33": [5.88, 2.72, 0.71], "O41": [8.87, 8.35, 0.86], "O47": [8.64, 10.39, 2.81], "O57": [9.45, 7.58, 5.31], "O60": [2.24, 0.67, 4.44], "Zr80": [8.25, 7.76, 10.08], "Zr91": [1.47, 9.64, 3.72], "Zr93": [7.82, 6.04, 3.68], "Zr104": [10.5, 7.17, 1.23], "Zn108": [7.38, 9.24, 1.8]}}, {"charge": "−1", "unpaired_electrons": 1, "carriers": "some trapped elsewhere in the film", "formation_energy_in_r2scan_ev": 9.36, "correction_included_in_hse06_ev": 0.25, "bonds_of_the_added_Zn": "O at 1.96, O at 1.97, O at 2.06, O at 2.09, O at 2.11 Å", "atoms_with_most_spin": [{"atom": "O6", "spin": 0.5, "from_the_added_atom_angstrom": 3.4, "bonds": "Zr at 2.13, Zr at 2.19, Zr at 2.24 Å"}, {"atom": "O17", "spin": 0.45, "from_the_added_atom_angstrom": 5.2, "bonds": "Zr at 2.08, Zr at 2.14, Zr at 2.17 Å"}], "other_minima": [{"uncorrected_energy_over_this_in_hse06_ev": 0.72, "unpaired_electrons": 1, "carriers": "on or beside the defect"}], "unpaired_electrons_tried_in_either_method": [1], "starts": {"HSE06": 3, "r²SCAN": 10}, "largest_force_ev_per_angstrom": 0.013, "relaxed_positions_of_atoms_that_moved_over_0.15_angstrom": {"O15": [6.07, 10.72, 1.06], "O17": [1.16, 7.72, 2.51], "O18": [6.47, 10.39, 7.46], "O32": [7.31, -1.31, 9.73], "O41": [8.9, 8.46, 0.85], "O47": [8.49, 10.49, 2.81], "O49": [9.78, 6.3, 10.54], "O57": [9.38, 7.57, 5.43], "O64": [9.31, 4.86, 4.7], "Zr80": [8.27, 7.77, 10.11], "Zr93": [7.79, 6.03, 3.69], "Zr104": [10.55, 7.33, 1.39], "Zn108": [7.36, 9.25, 1.8]}}, {"charge": "−2", "unpaired_electrons": 0, "lowest_of_the_charges_tried_at_fermi_levels": "above 1.50 eV", "formation_energy_in_r2scan_ev": 9.88, "correction_included_in_hse06_ev": 0.58, "bonds_of_the_added_Zn": "O at 1.97, O at 1.97, O at 2.04, O at 2.09, O at 2.11 Å", "unpaired_electrons_tried_in_either_method": [0], "starts": {"HSE06": 2, "r²SCAN": 9}, "largest_force_ev_per_angstrom": 0.01, "relaxed_positions_of_atoms_that_moved_over_0.15_angstrom": {"O18": [6.47, 10.41, 7.49], "O28": [7.09, 5.07, 1.66], "O32": [7.37, -1.32, 9.73], "O33": [5.84, 2.66, 0.69], "O41": [8.93, 8.47, 0.88], "Zr80": [8.3, 7.75, 10.15], "Zr87": [5.92, 1.43, 2.41], "Zr93": [7.93, 6.21, 4.05], "Zn108": [7.36, 9.25, 1.77]}}]}